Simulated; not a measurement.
{"formula": "Ce3Tl5", "space_group": "Cmcm", "property": "surface energy and work function", "of": {"face": "(1 1 1)", "termination": "Tl, with Tl at 0.16 Å and Ce at 0.30 Å beneath it as cut"}, "method": {"name": "r²SCAN on a slab", "program": "dft", "known_error": "In our r²SCAN tests on four faces of Fe and Ni, work functions were 0.25 to 1.0 eV too low, and Fe's mean surface energy matched measurement; other magnets' are untested."}, "notes": ["The slab was started in the crystal's magnetic order, and no other was tried at the face.", "Its f electrons can settle in other orbitals than the crystal's, which isn't checked directly. In our tests that moved a metal's surface energy by about 0.1 J/m², and made an oxide's far too high.", "The surface stress is rough: in our test on one face of a metal, it went from 0.8 to 1.9 N/m with the mesh and the thickness.", "The moments are sizes, for each element's outermost atoms, however deep those lie. Each is within a sphere whose radius is about 0.4 of its atom's shortest bond, so a change in that bond at the face changes the value by that alone.", "The cut breaks 16.7 Ce–Tl (3.32 to 3.62 Å) and 10.7 Tl–Tl (3.13 to 3.47 Å) bonds per nm², for the two new faces together.", "The slab is bare and stoichiometric. A learned potential (PET-OMat) chose its cut, and r²SCAN relaxed it from the crystal's own positions, with its middle held. A reconstruction may have been missed, and no other thickness was tried.", "The values leave out spin–orbit coupling.", "The remaining notes are on the crystal's structure and ground state.", "r²SCAN leaves the 4f electron of trivalent Ce at the Fermi level, which can make an insulator a metal. A partly filled 4f shell has several states in r²SCAN, and a calculation can end in one that is up to 0.1 eV per atom above the lowest.", "r²SCAN can give a metal moments that are too large, or that the real one lacks, and can choose the wrong order."], "caution": "Some of these results are doubtful; see the notes after them.", "structure": {"cell": {"a": 10.436, "b": 8.433, "c": 10.64}, "sites": [["Ce", "4c", 0, 0.1224, 0.25], ["Ce", "8e", 0.2957, 0, 0], ["Tl", "4c", 0, 0.5055, 0.25], ["Tl", "8f", 0, 0.1973, 0.5464], ["Tl", "8g", 0.2159, 0.7864, 0.25]], "relaxed_in": "r²SCAN", "starting_structure": "a calculated one from the Open Quantum Materials Database", "slab": {"atoms": 32, "thickness_A": 11.2, "surface_cell": {"a": 6.71, "b": 12.58, "gamma": 83.6}}}, "values": {"surface_energy_J_per_m2": 0.8, "work_function_eV": 3.69, "tensile_surface_stress_averaged_over_directions_N_per_m": 0.8, "outer_atoms_move_out_from_slab_middle_A": {"Tl": -0.07}, "moment_within_spheres_of_topmost_atoms_μB": {"Ce": 1.16}, "their_moment_within_spheres_in_the_crystal_μB": {"Ce": 1.07}}, "ground_state": {"method": "r²SCAN", "program": "dft", "energy_above_hull_meV_per_atom": 0, "magnetic_order": "antiferromagnetic", "kind_of_order_is_decided_in_this_method": false}, "notes_on_the_results": {"notes": ["Those differ slightly, which adds to the error of any difference between the runs, and can by itself fail a check.", "Another cut of this face gives 0.78 J/m².", "The remaining notes are on the crystal's structure and ground state.", "The magnetic order is undecided, since the lowest states are too close to rank with confidence."]}, "run_times": {"this_property": ["The learned potential PET-OMat, first guess at the structure, which DFT may not use (16 atoms): 8 s on 4 vCPUs (AMD EPYC).", "The learned potential PET-OMat, screening and relaxations of candidate slabs, 3 runs (at most 96 atoms): from 2.0 min (1 face) to 15 min (13 faces) on 16 vCPUs (AMD EPYC), summing to 20 min.", "r²SCAN relaxation in a fixed cell, 6 runs (spin-polarised, cell with vacuum): from 4.5 min (16 atoms, 36 k-points, 7 steps) to 15 min (16 atoms, 36 k-points, 11 steps) on 16 vCPUs, summing to 65 min.", "r²SCAN single point, 8 runs (spin-polarised): from 6.0 min (16 atoms, 81 k-points, cell with vacuum) to 19 min (16 atoms, 540 k-points) on 16 vCPUs, summing to 97 min.", "r²SCAN single point, with its SCF unconverged (16 atoms, 567 k-points, spin-polarised): 26 min on 16 vCPUs (AMD EPYC).", "r²SCAN single point (16 atoms, 567 k-points, spin-polarised): 42 min on 32 vCPUs (AMD EPYC).", "Together these used 78 vCPU-hours.", "These runs were for 6 cuts of its faces together."]}}